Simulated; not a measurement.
{"fragment": "CCH2NH2", "formula": "C2H4N", "face": "CoSi₂(110)", "about": "Part of a network of reactions for the thermal atomic layer deposition of CoSi2 on itself. The slab was cut from the crystal at rev-vdW-DF2's lattice (a = 5.349 Å), and is 7.6 Å thick, with its lowest 60% of atoms held and Co and Si outermost. In rev-vdW-DF2 its surface energy is 16% above that of the lowest face that was tried, (111), at chemical potentials midway between those of the film's equilibria with its two neighbouring solids. In rev-vdW-DF2's tests of this slab with Cl, CO and an adatom, a finer k-mesh than the energies' moved an energy of adsorption by up to 0.03 eV (1.8%), a wider cell (where the site was the same) by 0.02 eV (1.3%), and more held layers by 0.03 eV (1.8%), where the percentages are of those energies' mean size.", "method": "Plane-wave PAW DFT. rev-vdW-DF2 made the structures and vibrations, from starts that learned potentials proposed, and r²SCAN+rVV10, optB88-vdW and RPBE are single points on those structures. optB88-vdW is close kin to rev-vdW-DF2, so their agreement shows little, and RPBE has no dispersion, so it binds large fragments too weakly. A star marks what is adsorbed. Each fragment is alone in its cell on a clean face, where a film that grows is crowded and rough. Energies are electronic, with no zero-point energy unless they say so. The slab is Co30Si60, with its lowest 54 atoms held, in a cell of 1.21 nm² by 25 Å, with a dipole correction. Its k-mesh is 2×2 shifted for structures and 3×3 shifted for energies, which are extrapolated from a Gaussian smearing of 0.2 eV. Each energy had a search for lower electronic states. rev-vdW-DF2's also tested for a magnet, and the other methods have spin only where it found one. Free molecules and solids were relaxed in rev-vdW-DF2 too, in cells and meshes of their own, and each method has one cutoff for them and the slab. Atoms count as bonded within 1.22 times the sum of their covalent radii plus 0.1 Å, and hollows of different stacking aren't told apart. Wavenumbers are with the slab held still, so by the reduced mass the stretch of a bond to one of its atoms is too low, by up to about half where that atom is much the lighter.", "search": "The learned potential PET-MAD relaxed 112 starts, which were made by docking it at random sites. It then tried 64 changes to the lowest. Another learned potential relaxed 144 more starts. DFT relaxed 4 of the proposed structures.", "known_errors": ["Against 9 binding energies of H, O and small molecules on Ru, Rh and Ir, derived from measurements, the mean absolute error was 0.33 eV (29% of the mean size) in rev-vdW-DF2, 0.49 (43%) in r²SCAN+rVV10, 0.33 (29%) in optB88-vdW and 0.29 (25%) in RPBE. In rev-vdW-DF2, all of them were too strong. RPBE's error is mostly that of NH₃ and two alkanes, which it binds too weakly or not at all. In rev-vdW-DF2, 7 differences between them of over 0.2 eV (0.61 on average) were 25% off, and 100% had the right sign. So rev-vdW-DF2 missed our pass mark (0.2 eV and 25%, with differences under 50% off and 85% right in sign). Trends between faces are barely tested. No measured case had a halogen, a precursor or a large ligand, or was on Mo or a compound.", "A random 75 early fragments were searched again, about three times as hard and from another seed. In rev-vdW-DF2 that found a state over 0.1 eV lower (3% of a mean formation energy) in 6 of them, by at most 0.8 eV. The larger ones among them had had about 50 to 65 starts on PET-MAD, where later ones have 112."], "first_starts_that_became_something_else_on_PET-MAD": {"CHCHNH2*": 4}, "formation_energy_eV": {"reaction": "2 CH4(g) + NH3(g) → CCH2NH2* + 3.5 H2(g)", "rev-vdW-DF2": 2.02, "r²SCAN+rVV10": 2.09, "optB88-vdW": 2.02, "RPBE": 3.01, "range": "0.99 eV, 43% of their mean size (0.07 eV without RPBE)", "signs": "agree"}, "in_rev-vdW-DF2": {"bonded": "C to 2 Co and 2 Si; N to 1 Co", "bonds_to_the_slab_Å": {"C1–Si(s)": [1.88, 1.88], "C1–Co(s)": [2.0, 2.12], "N5–Co(s)": [2.12]}, "own_bonds_Å": {"C1–C2": 1.52, "C2–H3": 1.1, "C2–H4": 1.1, "C2–N5": 1.5, "N5–H6": 1.02, "N5–H7": 1.02}, "bader_charge_e": -1.46, "bader_charges_e": {"C1": -1.61, "C2": 0.33, "H3": 0.03, "H4": 0.03, "N5": -0.99, "H6": 0.38, "H7": 0.38}, "work_function_eV": {"clean": 5.09, "with_it": 4.21}, "d_band_centre_of_the_bonded_atoms_when_clean_eV": -1.17, "largest_move_of_a_slab_atom_Å": 0.27, "wavenumbers_cm-1": "92 184 187 307 400 507 559 612 881 917 963 1063 1107 1266 1287 1426 1573 2941 2989 3367 3450", "poses_and_their_eV_above_it_on_the_structures_mesh": [["C to 2 Co and 2 Si; N to 1 Co", 0.0], ["C to 2 Co and 2 Si; N to 1 Si", 0.11], ["C to 2 Co and 2 Si", 0.31], ["C to 2 Si; N to 1 Co", 0.37]], "structure_Å": "C1 0.00 0.00 0.98; C2 -0.16 0.45 2.42; H3 -0.90 -0.16 2.97; H4 0.79 0.41 2.98; N5 -0.63 1.86 2.29; H6 0.02 2.54 2.68; H7 -1.55 2.02 2.71; Co(s) -0.65 1.85 0.17; Co(s) 0.59 -1.66 0.03; Si(s) 1.49 0.61 0.01; Si(s) -1.54 -0.46 0.01"}, "run_times": ["a search for a fragment's poses with the learned potential PET-MAD (97 atoms): 1,126 s on 16 vCPUs (Intel Xeon).", "relaxations with a learned potential, and not DFT (97 atoms): 28 s on one shared H100.", "rev-vdW-DF2 relaxation of a slab, 5 runs (90 to 97 atoms): 25 to 228 s each on 16 vCPUs (AMD EPYC, Intel Xeon).", "rev-vdW-DF2 single point on a slab, with a search for lower electronic states, 3 runs (90 to 97 atoms): 59 to 470 s each on 16 vCPUs (AMD EPYC, Intel Xeon).", "r²SCAN+rVV10 single point on a slab, with a search for lower electronic states, 2 runs (90 to 97 atoms): 132 to 160 s each on 16 vCPUs (AMD EPYC).", "optB88-vdW single point on a slab, with a search for lower electronic states, 2 runs (90 to 97 atoms): 53 to 154 s each on 16 vCPUs (AMD EPYC, Intel Xeon).", "RPBE single point on a slab, with a search for lower electronic states, 2 runs (90 to 97 atoms): 38 to 65 s each on 16 vCPUs (AMD EPYC).", "rev-vdW-DF2 force constants of an adsorbate by finite differences in the DFT code, 2 runs (97 atoms): 427 to 1,847 s each on 16 vCPUs (Intel Xeon)."]}